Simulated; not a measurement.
{"formula": "FrCl3", "space_group": "Pnma", "property": "electric field gradients and quadrupole couplings", "method": {"name": "r²SCAN+rVV10", "program": "dft", "known_error": "In our tests on 74 crystals, 83 quadrupole couplings of various elements lay typically 10% from the measured ones, and within 25% four times in five, though small ones can be far off."}, "notes": ["The gradients are for atoms at rest. Vzz is the tensor's principal value of largest size. A coupling is the size of eQVzz/h, for the isotope's tabulated quadrupole moment Q (Stone, IAEA, INDC(NDS)-0833, 2021). A site's number counts its element's sites in the structure's order.", "We haven't compared a gradient at Fr with measurement, so the known error doesn't cover it.", "The values leave out spin–orbit coupling.", "The remaining notes are on the crystal's structure and ground state.", "Nearly all the compounds of Fr from which the hull is built are copies of like elements' compounds, so a missing competing phase is likelier than usual.", "DFT overbinds the Cl₃⁻ ion. In our test of the free ion, Cl⁻ and Cl₂ bind by 1.07 eV in CCSD(T), but by 1.50 in r²SCAN and 1.29 in HSE06. So a crystal that holds it can seem more stable than it is, by about that difference for each ion. In our tests on three salts of Br₃⁻ and I₃⁻, which are measured from the solid halogens, r²SCAN and HSE06 differed by under 0.1 eV, against 0.6 to 0.7 for those of F₃⁻.", "The gap of a halide in r²SCAN+rVV10 is typically 25 to 35% too narrow, by our tests."], "values": {"sites": {"Fr": {"Vzz_1e21_V_per_m2": 7.94, "asymmetry": 0.41}, "Cl1": {"Vzz_1e21_V_per_m2": 55.8, "asymmetry": 0.0, "Vzz_axis": "towards a neighbouring Cl", "isotope": "35Cl", "quadrupole_coupling_size_MHz": 110, "highest_NQR_line_MHz": 55.2}, "Cl2": {"Vzz_1e21_V_per_m2": 19.9, "asymmetry": 0.0, "Vzz_axis": "towards a neighbouring Cl", "isotope": "35Cl", "quadrupole_coupling_size_MHz": 39.3, "highest_NQR_line_MHz": 19.7}, "Cl3": {"Vzz_1e21_V_per_m2": 34.8, "asymmetry": 0.01, "Vzz_axis": "towards a neighbouring Cl", "isotope": "35Cl", "quadrupole_coupling_size_MHz": 68.7, "highest_NQR_line_MHz": 34.4}}}, "structure": {"cell": {"a": 8.868, "b": 6.401, "c": 9.634}, "sites": [["Fr", "4c", 0.1966, 0.25, 0.0531], ["Cl", "4c", 0.1067, 0.25, 0.5794], ["Cl", "4c", 0.2983, 0.25, 0.3998], ["Cl", "4c", 0.4399, 0.25, 0.7508]], "relaxed_in": "r²SCAN+rVV10", "starting_structure": "a guess, made by putting other elements into another crystal's structure, with its cell estimated from like compounds, by learned potentials and a fit to DFT's volumes"}, "ground_state": {"method": "r²SCAN+rVV10", "program": "dft", "energy_above_hull_meV_per_atom": 0, "magnetic_order": "none"}, "notes_on_the_results": {"notes": ["By Löwdin's projections, Cl1's p orbital along the axis of Vzz holds 1.08 electrons, and the two across it 1.98 each on average; Cl2's p orbital along the axis of Vzz holds 1.59 electrons, and the two across it 1.96 each on average; Cl3's p orbital along the axis of Vzz holds 1.34 electrons, and the two across it 1.97 each on average. These counts move charge from anions to cations, so they compare only between sites with like neighbours, and to about 0.03 electron. In our tests such counts followed large changes of a gradient, but not always those of about 10%."]}, "run_times": {"this_property": ["r²SCAN+rVV10 single point with electric field gradients (16 atoms, 72 k-points): 17 s on 16 vCPUs (Intel Xeon).", "r²SCAN+rVV10 single point (16 atoms, 72 k-points): 23 s on 16 vCPUs (Intel Xeon).", "Together these used 11 vCPU-minutes."]}}